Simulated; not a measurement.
{"formula": "CaMo2O4", "space_group": "Pnma", "property": "dielectric response", "method": {"name": "r²SCAN+U (U = 2.7 eV on Mo) finite displacements for the vibrations and the Born charges, by forces and Berry phases, and HSE06 perturbation theory for the electronic permittivity, at 0 K, in its magnetic order and averaged over that order's domains", "program": "dft", "known_error": "In our tests of this method on magnetic insulators in which HSE06 gave a value, most of them with a U, the electronic permittivity was typically 5% from the measured one (12 crystals, whose mean errors reached 10%), and the static one typically 7% (15, many measured at room temperature, whose mean errors reached 21%), but no tested crystal had a moment on a 4d or 5d metal."}, "notes": ["The indices and the reflectance, at normal incidence, hold well below the gap and above the vibrations, and the polarisability is by Clausius and Mossotti's relation. A single permittivity is a mean over directions, and the single index and the reflectance follow from the mean electronic permittivity. The principal indices are listed lowest first, and the birefringence is their spread.", "Tensors have x along a and y in the plane of a and b, and a Born tensor is that of the atom at its site's listed position, with a row for each direction of the field. An element's sites are numbered in the structure's order.", "The listed frequencies are harmonic, at Γ and transverse, with each degenerate set given once. Stability away from Γ wasn't calculated.", "The remaining notes are on the crystal's structure and ground state.", "The gap in r²SCAN+U may be too narrow, but a U on Mo or W can also open a gap in a crystal that is really a metal.", "r²SCAN+U can choose the wrong magnetic order, or give one to a crystal that really has none."], "caution": "Some of these results are doubtful; see the notes after them.", "structure": {"cell": {"a": 9.511, "b": 3.102, "c": 11.322}, "sites": [["Ca", "4c", 0.2396, 0.25, 0.1564], ["Mo", "4c", 0.0604, 0.25, 0.3844], ["Mo", "4c", 0.0876, 0.25, 0.8985], ["O", "4c", 0.0897, 0.25, 0.5742], ["O", "4c", 0.297, 0.25, 0.8229], ["O", "4c", 0.3792, 0.25, 0.5305], ["O", "4c", 0.4722, 0.25, 0.2839]], "relaxed_in": "r²SCAN+U (U = 2.7 eV on Mo)", "starting_structure": "a calculated one from the Materials Project"}, "values": {"static_permittivity": 12.4, "electronic_permittivity": 5.52, "ionic_permittivity": 6.9, "refractive_index": 2.35, "principal_refractive_indices": [2.21, 2.297, 2.53], "birefringence": 0.32, "reflectance_below_the_gap": 0.162, "electronic_polarisability_Å3_per_formula_unit": 12.0, "static_permittivity_tensor": [[12.7, 0, 0], [0, 12.7, 0], [0, 0, 11.9]], "electronic_permittivity_tensor": [[4.88, 0, 0], [0, 6.4, 0], [0, 0, 5.28]], "born_charges_e": [{"site": "Ca", "mean": 2.7, "tensor": [[2.93, 0, -0.01], [0, 2.38, 0], [0.11, 0, 2.78]]}, {"site": "Mo1", "mean": 3.15, "tensor": [[2.46, 0, -0.26], [0, 3.45, 0], [-0.13, 0, 3.53]]}, {"site": "Mo2", "mean": 3.1, "tensor": [[2.89, 0, -0.58], [0, 3.53, 0], [-0.53, 0, 2.89]]}, {"site": "O1", "mean": -2.26, "tensor": [[-2.01, 0, 0.02], [0, -2.45, 0], [0.17, 0, -2.31]]}, {"site": "O2", "mean": -2.22, "tensor": [[-2.8, 0, -0.08], [0, -2.34, 0], [-0.01, 0, -1.53]]}, {"site": "O3", "mean": -2.23, "tensor": [[-2.04, 0, -0.07], [0, -2.35, 0], [-0.2, 0, -2.28]]}, {"site": "O4", "mean": -2.24, "tensor": [[-1.43, 0, 0.62], [0, -2.22, 0], [0.77, 0, -3.08]]}], "infrared_active_frequencies_cm-1": [82, 101, 122, 129, 154, 166, 180, 200, 210, 220, 259, 267, 271, 280, 354, 384, 407, 427, 431, 431, 442, 448, 453, 485, 492, 512, 543, 548, 580, 599, 653, 668], "permittivity_that_each_adds": [0.15, 0.05, 0.03, 0.11, 0.0, 0.35, 0.01, 0.5, 0.51, 0.29, 0.35, 0.05, 0.01, 0.08, 0.02, 0.45, 0.37, 0.11, 0.06, 0.83, 0.96, 0.04, 0.2, 0.68, 0.28, 0.27, 0.01, 0.01, 0.0, 0.0, 0.02, 0.1], "other_optical_frequencies_cm-1": [82, 88, 101, 116, 142, 145, 147, 155, 158, 162, 164, 168, 170, 176, 200, 207, 217, 248, 255, 275, 281, 281, 305, 385, 402, 408, 408, 409, 421, 421, 426, 434, 435, 440, 441, 442, 450, 455, 459, 464, 492, 493, 493, 520, 533, 542, 594, 677, 706], "highest_polar_longitudinal_frequency_cm-1": 712}, "ground_state": {"method": "r²SCAN+U", "program": "dft", "energy_above_hull_meV_per_atom": 0, "magnetic_order": "antiferromagnetic"}, "notes_on_the_results": {"notes": ["Those differ slightly, which adds to the error of any difference between the runs, and can by itself fail a check.", "Perturbation theory here doesn't take r²SCAN with spin, so the electronic permittivity is HSE06's, on the same structure. The field's k-mesh was a little too coarse. So HSE06's response is corrected by half of the change that PBEsol+U shows from that mesh to a converged one, since HSE06's electronic permittivity changed by about that share in our tests. Uncorrected, the mean electronic permittivity is 5.47.", "Of the 6.90 that the ions add to the mean permittivity, 0.96 comes from the vibration at 442 cm⁻¹ (kinetic energy 86% O and 12% Mo), 0.83 from that at 431 cm⁻¹ (83% O and 17% Mo) and 0.68 from that at 485 cm⁻¹ (88% O and 12% Mo). The lowest vibration that adds 0.1 or more is at 82 cm⁻¹ (66% Mo and 28% O), and adds 0.15. The polar vibrations' mean frequency, weighted by what each adds and taken over inverse squares, is 252 cm⁻¹.", "The lowest optical vibration's kinetic energy is 66% Mo and 28% O, and the highest one's 91% O.", "The structure's symmetry forbids piezoelectricity.", "For comparison, the crystal was relaxed again and calculated wholly in PBEsol, with a U of 4.38 eV on Mo. Its volume there is 1.3% smaller. Its gap on the k-mesh is then 3.28 eV. That gives a mean electronic permittivity of 5.32 and a static one of 12.4, with the lowest vibration at 79 cm⁻¹. That relaxation, and any run in PBEsol with phonons or Berry phases, count in this record's times, but not in its values.", "The remaining notes are on the crystal's structure and ground state.", "The lowest calculated mixture of competing phases rests on the fitted energy of Mo, with which that metal's compounds are usually off by 0.1 eV for each of its atoms, and seldom by over 0.3. Alloys and other metal-rich compounds of Mo are left out in r²SCAN+U, and one of them might lower the mixture.", "In its magnetic order, a distortion shifts atoms by up to 0.03 Å, which is averaged out in the structure that is given.", "A U works against bonds between atoms of Mo or W, and favours moments in their place. In this crystal, atoms of Mo or W have moments, and their polyhedra share edges or faces. Not all such neighbours really bond. But if these do, their moments, their couplings and the gap may be false, and a form with shorter bonds may be more stable. An oxide may also seem much more stable than it is: of 36 with such moments, the U lowered the energy above the hull in 28, and by over 100 meV per atom in 11."]}, "run_times": {"this_property": ["r²SCAN+U finite-difference Γ-point phonons with their ground state (56 atoms, 16 k-points, spin-polarised): 14 min on 16 vCPUs (AMD EPYC).", "r²SCAN+U single point with Berry-phase polarisation, 43 runs (56 atoms, 24 k-points, spin-polarised): 48 s to 2.7 min each on 16 vCPUs, summing to 72 min.", "HSE06 single point (56 atoms, 4 k-points, spin-polarised): 93 s on 16 vCPUs (Intel Xeon).", "HSE06 DFPT permittivity and Born charges with their ground state (56 atoms, 4 k-points, spin-polarised): 46 min on 32 vCPUs (Intel Xeon).", "PBEsol+U single point, 3 runs (56 atoms, spin-polarised): from 12 s (16 k-points) to 53 s (60 k-points) on 16 vCPUs (Intel Xeon), summing to 1.8 min.", "PBEsol+U single point with band energies, 5 runs (56 atoms, 60 k-points, spin-polarised): from 63 s (bands at 20 k-points) to 2.6 min (bands at 35 k-points) on 16 vCPUs (Intel Xeon), summing to 9.3 min.", "PBEsol+U DFPT permittivity and Born charges with their ground state (56 atoms, 4 k-points, spin-polarised): 5.0 min on 16 vCPUs (Intel Xeon).", "PBEsol+U DFPT permittivity and Born charges with their ground state (56 atoms, 16 k-points, further k-points of its own for the field's response, spin-polarised): 83 s on 16 vCPUs (Intel Xeon).", "PBEsol+U relaxation (56 atoms, 16 k-points, spin-polarised, 6 steps): 18 s on 16 vCPUs (AMD EPYC).", "PBEsol+U DFPT Γ-point phonons, permittivity and Born charges with their ground state (56 atoms, 16 k-points, further k-points of its own for the field's response, spin-polarised): 18 min on 16 vCPUs (Intel Xeon).", "Together these used 58 vCPU-hours."]}}